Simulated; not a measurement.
{"formula": "NbIr3Ga2", "space_group": "P4/mmm", "property": "Mössbauer parameters", "of": {"nucleus": "193Ir"}, "method": {"name": "r²SCAN", "program": "dft", "known_error": "These runs use's own PAW data, which differ from the ground state's."}, "notes": ["Spin–orbit coupling is left out, which can move the gradients at and beside Ir. In our tests it moved some heavy elements' by next to nothing, and Bi's in Bi₂Se₃ by over half."], "caution": "Some of these results are doubtful; see the notes after them.", "structure": {"cell": {"a": 2.922, "c": 10.167}, "sites": [["Nb", "1a", 0, 0, 0], ["Ir", "1d", 0.5, 0.5, 0.5], ["Ir", "2h", 0.5, 0.5, 0.1887], ["Ga", "2g", 0, 0, 0.3424]], "relaxed_in": "r²SCAN", "starting_structure": "a calculated one from the Alexandria database"}, "values": {"sites": {"Ir1": {"isomer_shift_mm_per_s": -1.15, "quadrupole_splitting_mm_per_s": 1.15, "Vzz_1e21_V_per_m2": 7.47, "asymmetry": 0, "Vzz_axis": "along c"}, "Ir2": {"isomer_shift_mm_per_s": 0.18, "quadrupole_splitting_mm_per_s": 0.78, "Vzz_1e21_V_per_m2": 5.05, "asymmetry": 0, "Vzz_axis": "along c"}}, "mean_isomer_shift_mm_per_s": -0.26}, "ground_state": {"method": "r²SCAN", "program": "dft", "energy_above_hull_meV_per_atom": 39, "magnetic_order": "none"}, "notes_on_the_results": {"notes": ["The parameters are for atoms at rest. Velocities are for the γ ray of 73 keV. The splitting has the sign of eQVzz, for the ground level's tabulated quadrupole moment Q of +751 mb (Stone, IAEA, INDC(NDS)-0833, 2021). A site's number counts its element's sites in the structure's order.", "At Ir1, a coarser mesh of k-points changes the quadrupole splitting by 0.11 mm/s.", "At Ir2, a coarser mesh of k-points changes the quadrupole splitting by 0.09 mm/s.", "By Löwdin's projections in the DFT code, Ir1's d orbitals hold 8.16 electrons, and dxy + dx²−y² − (dxz + dyz)/2 − dz² is −0.03, with z along the axis of Vzz; Ir2's d orbitals hold 8.03 electrons, and dxy + dx²−y² − (dxz + dyz)/2 − dz² is −0.05, with z along the axis of Vzz. These counts move charge from anions to cations, so they compare only between sites with like neighbours, and to about 0.03 electron. A positive imbalance makes Vzz more positive, but uneven p orbitals, which aren't counted, often outweigh it.", "The isomer shift is against Ir metal, from the density at the nucleus by a straight line that is fitted to the measured shifts of 7 sites. So few sites make the known error itself unsure, and five of them are complex ions, which we calculated in salts of our own choice."]}, "run_times": {"this_property": ["r²SCAN single point with electric field gradients (6 atoms, 4,500 k-points): 50 s on 4 vCPUs (Intel Xeon).", "r²SCAN single point with electric field gradients on a coarser k-mesh as a check (6 atoms, 2,312 k-points): 38 s on 4 vCPUs (Intel Xeon).", "r²SCAN single point (6 atoms, 972 k-points): 16 s on 4 vCPUs (AMD EPYC).", "Together these used 6.9 vCPU-minutes."]}}